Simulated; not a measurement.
{"title": "N in place of Si, by its depth in Cl-covered Si(001)-2×1", "sort": "surface segregation", "process": "epitaxy on Si from the vapour, or its doping, pretreatment or contamination", "equation": "N (deep) + Si (shallow) → N (shallow) + Si (deep)", "surface": "Cl-covered Si(001)-2×1: rows of dimers, eight to a cell. Each dangling bond bears Cl.", "series": [{"series": "surface segregation, as the dopant changes (crystal: Si; face: (001)-2×1; cover: Cl)", "what_changes": "the dopant", "here": "N"}, {"series": "surface segregation, as the cover changes (dopant: N; crystal: Si; face: (001)-2×1)", "what_changes": "the cover", "here": "Cl"}, {"series": "surface segregation, as the crystal changes (dopant: N; face: (001)-2×1; cover: Cl)", "what_changes": "the crystal", "here": "Si"}, {"series": "surface segregation, as the face changes (dopant: N; crystal: Si; cover: Cl)", "what_changes": "the face", "here": "(001)-2×1"}], "method": {"slab": "The slab has 14 atomic layers, and was built at the bulk's r²SCAN+rVV10 lattice constants. Its lowest two layers are held, as is the underside's ending of H. The top's reconstruction and cover were chosen, and weren't tested against others. The dopant was relaxed from the lattice's sites, and from those with four neighbours in the lattice also with one bond stretched. No other form, such as an interstitial, was searched for. For this record DFT relaxed all but the 64 held atoms of the slab's 272 (Si₂₂₃NH₃₂Cl₁₆), in a periodic cell of 15.37 by 15.37 Å at 90° (2.36 nm²) that is 32.5 Å high.", "dft": "Plane-wave PAW DFT in our DFT code, with a cutoff of 510 eV (around which the plane waves fade out), the single k-point (0.25, 0.25), Gaussian smearing of 0.02 eV and a dipole correction. Each gas is one molecule in a box, at the same cutoff. Structures were converged on r²SCAN+rVV10's own forces, to 0.03 eV/Å unless a doubt says otherwise, by our optimiser, in which a learned potential only chooses the next point. Each energy is then a single point with a search for lower electronic states, magnetic ones included. The values in HSE06-D3(BJ), rev-vdW-DF2, RPBE and ωB97M-V are such single points on r²SCAN+rVV10's structures, and not those methods' own minima or saddles. RPBE has no dispersion term, so can put a state that dispersion binds, as it does a large adsorbed molecule, far too high.", "search": "Each slab was relaxed by DFT from the built lattice, with no search for rebuilt forms, so a lower form may exist.", "warnings": "The optimiser's points go through the program's interface for dynamics, which can warn of a trajectory's energy whenever the search jumps to an unrelated structure. A real change of electronic state at a given structure shows against its single point, and is then listed as a doubt."}, "known_errors": ["This sort of step missed our check against measurements. Against 6 measured segregation enthalpies on Si(001) and Ge(001), r²SCAN+rVV10 was off by 0.29 eV on average (53% of their mean size), and too low in 4. On the same structures the error was 0.30 eV (53%) in HSE06-D3(BJ), 0.26 eV (47%) in rev-vdW-DF2, 0.28 eV (51%) in RPBE. Of 9 differences over 0.3 eV between those cases, r²SCAN+rVV10 had the right sign in 8, and was off by 0.39 eV (72%) on average. The references are all one laboratory's, from growth that may not have reached equilibrium, and no compound was checked.", "On our structures, mostly of non-metals, VASP's single points repeated 133 of r²SCAN+rVV10's barriers to 0.008 eV on average (1% of their mean size), and 159 reaction energies to 0.012 eV (1%). A finer k-mesh moved such values by under 0.01 eV on average (under 1%), and by 0.17 eV at most.", "Segregation energies can depend more on the k-mesh than that average, where the dopant gives a carrier. A dopant can also give its carrier to the surface's own states, and its energy then needn't have levelled off by the deep reference's layer.", "Energies are electronic ones, extrapolated to no smearing, with no zero-point, thermal or entropy terms and no spin–orbit coupling. They hold for this slab and coverage, and the slab's size wasn't varied for this case."], "doubts": ["Some of these results are doubtful; see the notes after them."], "values": [{"quantity": "segregation energy to the top atomic layer, with further reactions", "definition": "The neutral slab's energy with the N atom there, less that with it in the ninth atomic layer, so it's negative where the shallower site is favoured. There is one N atom to 236 Å² of the face, so neither state is the dilute bulk's. In a covered site the N atom starts bonded to that site's Cl. A state whose carrier was spread out was also relaxed from the structure and moments of one in which it's trapped. It isn't that of the equation as written, since other bonds have changed too (in the state “N in the top atomic layer”, N11–Cl271 parted).", "eV": {"r²SCAN+rVV10": -0.78, "HSE06-D3(BJ)": -0.7, "rev-vdW-DF2": -0.75, "RPBE": -0.61}, "agreement": "The slab's 3 methods with dispersion agree on the sign, and span 0.08 eV, or 10% of r²SCAN+rVV10's value. RPBE, without dispersion, has the same sign as r²SCAN+rVV10."}, {"quantity": "segregation energy to the second atomic layer", "definition": "The neutral slab's energy with the N atom there, less that with it in the ninth atomic layer, so it's negative where the shallower site is favoured. There is one N atom to 236 Å² of the face, so neither state is the dilute bulk's. In a covered site the N atom starts bonded to that site's Cl. A state whose carrier was spread out was also relaxed from the structure and moments of one in which it's trapped.", "eV": {"r²SCAN+rVV10": -0.85, "HSE06-D3(BJ)": -0.9, "rev-vdW-DF2": -0.74, "RPBE": -0.74}, "agreement": "The slab's 3 methods with dispersion agree on the sign, and span 0.16 eV, or 19% of r²SCAN+rVV10's value. RPBE, without dispersion, has the same sign as r²SCAN+rVV10."}, {"quantity": "segregation energy to the third atomic layer (between the dimer rows)", "definition": "As for the value before, at this site.", "eV": {"r²SCAN+rVV10": 0.21, "HSE06-D3(BJ)": 0.25, "rev-vdW-DF2": 0.19, "RPBE": 0.18}, "agreement": "The slab's 3 methods with dispersion agree on the sign, and span 0.06 eV, or 29% of r²SCAN+rVV10's value. RPBE, without dispersion, has the same sign as r²SCAN+rVV10."}, {"quantity": "segregation energy to the third atomic layer (under a dimer row)", "definition": "As for the value before, at this site.", "eV": {"r²SCAN+rVV10": -0.48, "HSE06-D3(BJ)": -0.49, "rev-vdW-DF2": -0.56, "RPBE": -0.45}, "agreement": "The slab's 3 methods with dispersion agree on the sign, and span 0.08 eV, or 17% of r²SCAN+rVV10's value. RPBE, without dispersion, has the same sign as r²SCAN+rVV10."}, {"quantity": "segregation energy to the fourth atomic layer (between the dimer rows)", "definition": "As for the value before, at this site.", "eV": {"r²SCAN+rVV10": 0.16, "HSE06-D3(BJ)": 0.2, "rev-vdW-DF2": 0.15, "RPBE": 0.14}, "agreement": "The slab's 3 methods with dispersion agree on the sign, and span 0.05 eV, or 31% of r²SCAN+rVV10's value. RPBE, without dispersion, has the same sign as r²SCAN+rVV10."}, {"quantity": "segregation energy to the fourth atomic layer (under a dimer row)", "definition": "As for the value before, at this site.", "eV": {"r²SCAN+rVV10": -0.3, "HSE06-D3(BJ)": -0.31, "rev-vdW-DF2": -0.28, "RPBE": -0.27}, "agreement": "The slab's 3 methods with dispersion agree on the sign, and span 0.03 eV, or 10% of r²SCAN+rVV10's value. RPBE, without dispersion, has the same sign as r²SCAN+rVV10."}, {"quantity": "segregation energy to the sixth atomic layer", "definition": "As for the value before, at this site.", "eV": {"r²SCAN+rVV10": 0.01, "HSE06-D3(BJ)": 0.0, "rev-vdW-DF2": 0.0, "RPBE": 0.01}, "agreement": "The slab's 3 methods with dispersion span 0.01 eV."}, {"quantity": "segregation energy to the top atomic layer, with that site's Cl gone to the gas as ½ Cl₂", "definition": "The energy of the slab with a bare N atom in its top layer and of half a Cl₂ molecule, less that of the wholly covered slab with the N atom in the ninth atomic layer.", "eV": {"r²SCAN+rVV10": 0.24, "HSE06-D3(BJ)": 0.24, "rev-vdW-DF2": 0.16, "RPBE": -0.28}, "agreement": "The slab's 3 methods with dispersion agree on the sign, and span 0.08 eV, or 33% of r²SCAN+rVV10's value. RPBE, without dispersion, has the opposite sign to r²SCAN+rVV10."}], "notes": ["HSE06-D3(BJ)'s values are less sure, since the program warned of the state “N in the top atomic layer” (dispersion reference change)."], "states": {"about": "All of these are r²SCAN+rVV10's, unless a key names another method. An atom's number is its place in the cell, and a bonded neighbour is any atom within about 1.3 times the sum of the covalent radii, which at a saddle can be a mere contact. Bader's charges are left out where their basins were doubtful, and on a slab with covalent bonds between like atoms, where their signs can mislead. Löwdin's are on another scale, and are too positive by the electrons that their orbitals miss, as their mean shows. Atoms' moments are Hirshfeld's. A slab's gap and edges are those of the whole thin slab at its k-points, surface states and underside included, so they aren't the material's own. Those points omit Γ, so they can overstate even the slab's gap, and serve only to compare states. Where a molecule has no bound empty level, its LUMO is a state of its box. The dipole is the whole cell's, and is positive where its positive end is on top.", "each": [{"state": "N in the top atomic layer", "formula": "Si₂₂₃NH₃₂Cl₁₆", "forms_relaxed_by_dft": 1, "bonded_neighbours_Å": {"N11": "Si12 1.79, Si27 1.80, Si23 1.81"}, "loewdin_charges_e": {"N11": -0.9, "mean of all atoms": 0.04}, "moments_muB": {"cell": 1.0, "Si43": 0.35}, "gap_eV": {"r²SCAN+rVV10": 0.66, "HSE06-D3(BJ)": 0.99}, "band_edges_from_the_vacuum_eV": {"r²SCAN+rVV10": {"highest_filled": -6.06, "lowest_empty": -5.4}, "HSE06-D3(BJ)": {"highest_filled": -6.35, "lowest_empty": -5.36}}, "dipole_e_Å": -1.24, "positions_Å": "N11 8.58 7.67 23.73; Si12 10.31 7.69 24.19; Si23 7.95 6.05 23.20; Si27 7.60 9.17 23.75"}, {"state": "N in the second atomic layer", "formula": "Si₂₂₃NH₃₂Cl₁₆", "forms_relaxed_by_dft": 2, "bonded_neighbours_Å": {"N23": "Si7 1.80, Si11 1.80, Si39 1.83"}, "loewdin_charges_e": {"N23": -0.9, "mean of all atoms": 0.04}, "moments_muB": {"cell": 1.0, "Si38": 0.5}, "gap_eV": {"r²SCAN+rVV10": 0.96, "HSE06-D3(BJ)": 1.29}, "band_edges_from_the_vacuum_eV": {"r²SCAN+rVV10": {"highest_filled": -5.78, "lowest_empty": -4.82}, "HSE06-D3(BJ)": {"highest_filled": -6.04, "lowest_empty": -4.74}}, "dipole_e_Å": -1.15, "positions_Å": "Si7 8.55 4.17 24.24; Si11 8.55 7.36 24.24; N23 8.44 5.77 23.41; Si39 9.62 5.77 22.02"}, {"state": "N in the third atomic layer (between the dimer rows)", "formula": "Si₂₂₃NH₃₂Cl₁₆", "forms_relaxed_by_dft": 2, "bonded_neighbours_Å": {"N38": "Si22 1.83, Si54 1.84, Si58 1.84"}, "loewdin_charges_e": {"N38": -0.86, "mean of all atoms": 0.04}, "moments_muB": {"cell": 1.0, "Si23": 0.51}, "gap_eV": {"r²SCAN+rVV10": 0.96, "HSE06-D3(BJ)": 1.36}, "band_edges_from_the_vacuum_eV": {"r²SCAN+rVV10": {"highest_filled": -6.05, "lowest_empty": -5.09}, "HSE06-D3(BJ)": {"highest_filled": -6.36, "lowest_empty": -5.0}}, "dipole_e_Å": -1.18, "positions_Å": "Si22 3.96 5.77 22.77; N38 5.32 5.77 21.55; Si54 5.66 4.16 20.71; Si58 5.66 7.37 20.71"}, {"state": "N in the third atomic layer (under a dimer row)", "formula": "Si₂₂₃NH₃₂Cl₁₆", "forms_relaxed_by_dft": 3, "bonded_neighbours_Å": {"N39": "Si55 1.97, Si24 1.97, Si23 1.97, Si59 1.98"}, "loewdin_charges_e": {"N39": -0.79, "mean of all atoms": 0.04}, "moments_muB": {"cell": 1.0}, "gap_eV": {"r²SCAN+rVV10": 0.24, "HSE06-D3(BJ)": 0.46}, "band_edges_from_the_vacuum_eV": {"r²SCAN+rVV10": {"highest_filled": -5.36, "lowest_empty": -5.11}, "HSE06-D3(BJ)": {"highest_filled": -5.44, "lowest_empty": -4.98}}, "dipole_e_Å": -1.2, "positions_Å": "Si23 8.05 5.76 22.90; Si24 11.17 5.77 22.90; N39 9.61 5.76 21.69; Si55 9.61 4.10 20.63; Si59 9.61 7.43 20.63"}, {"state": "N in the fourth atomic layer (between the dimer rows)", "formula": "Si₂₂₃NH₃₂Cl₁₆", "forms_relaxed_by_dft": 2, "bonded_neighbours_Å": {"N58": "Si42 1.84, Si75 1.84, Si74 1.84"}, "loewdin_charges_e": {"N58": -0.86, "mean of all atoms": 0.04}, "moments_muB": {"cell": 1.0, "Si38": 0.5}, "gap_eV": {"r²SCAN+rVV10": 0.91, "HSE06-D3(BJ)": 1.26}, "band_edges_from_the_vacuum_eV": {"r²SCAN+rVV10": {"highest_filled": -5.93, "lowest_empty": -5.02}, "HSE06-D3(BJ)": {"highest_filled": -6.19, "lowest_empty": -4.93}}, "dipole_e_Å": -1.19, "positions_Å": "Si42 5.77 9.33 21.60; N58 5.77 8.11 20.21; Si74 4.20 7.80 19.29; Si75 7.33 7.80 19.29"}, {"state": "N in the fourth atomic layer (under a dimer row)", "formula": "Si₂₂₃NH₃₂Cl₁₆", "forms_relaxed_by_dft": 2, "bonded_neighbours_Å": {"N59": "Si39 1.82, Si76 1.84, Si75 1.84"}, "loewdin_charges_e": {"N59": -0.86, "mean of all atoms": 0.04}, "moments_muB": {"cell": 1.0, "Si43": 0.44}, "gap_eV": {"r²SCAN+rVV10": 0.83, "HSE06-D3(BJ)": 1.16}, "band_edges_from_the_vacuum_eV": {"r²SCAN+rVV10": {"highest_filled": -5.88, "lowest_empty": -5.05}, "HSE06-D3(BJ)": {"highest_filled": -6.11, "lowest_empty": -4.96}}, "dipole_e_Å": -1.2, "positions_Å": "Si39 9.61 6.01 21.43; N59 9.61 7.30 20.15; Si75 7.99 7.60 19.32; Si76 11.23 7.60 19.32"}, {"state": "N in the sixth atomic layer", "formula": "Si₂₂₃NH₃₂Cl₁₆", "forms_relaxed_by_dft": 2, "bonded_neighbours_Å": {"N87": "Si71 1.84, Si102 1.84, Si103 1.85"}, "loewdin_charges_e": {"N87": -0.86, "mean of all atoms": 0.04}, "moments_muB": {"cell": 1.0, "Si75": 0.47}, "gap_eV": {"r²SCAN+rVV10": 0.85, "HSE06-D3(BJ)": 1.19}, "band_edges_from_the_vacuum_eV": {"r²SCAN+rVV10": {"highest_filled": -5.89, "lowest_empty": -5.03}, "HSE06-D3(BJ)": {"highest_filled": -6.13, "lowest_empty": -4.94}}, "dipole_e_Å": -1.19, "positions_Å": "Si71 7.66 4.09 18.82; N87 7.68 5.34 17.47; Si102 6.11 5.66 16.58; Si103 9.28 5.65 16.61"}, {"state": "N in the ninth atomic layer", "formula": "Si₂₂₃NH₃₂Cl₁₆", "forms_relaxed_by_dft": 2, "bonded_neighbours_Å": {"N139": "Si122 1.84, Si155 1.85, Si151 1.85"}, "loewdin_charges_e": {"N139": -0.86, "mean of all atoms": 0.04}, "moments_muB": {"cell": 1.0, "Si123": 0.47}, "gap_eV": {"r²SCAN+rVV10": 0.83, "HSE06-D3(BJ)": 1.16}, "band_edges_from_the_vacuum_eV": {"r²SCAN+rVV10": {"highest_filled": -5.87, "lowest_empty": -5.04}, "HSE06-D3(BJ)": {"highest_filled": -6.11, "lowest_empty": -4.95}}, "dipole_e_Å": -1.19, "positions_Å": "Si122 6.02 7.69 14.73; N139 7.27 7.69 13.38; Si151 7.59 6.09 12.51; Si155 7.59 9.28 12.51"}, {"state": "N in the top atomic layer, without that site's Cl", "formula": "Si₂₂₃NH₃₂Cl₁₅", "forms_relaxed_by_dft": 1, "bonded_neighbours_Å": {"N11": "Si12 1.81, Si23 1.81, Si27 1.81"}, "loewdin_charges_e": {"N11": -0.89, "mean of all atoms": 0.04}, "gap_eV": {"r²SCAN+rVV10": 1.29, "HSE06-D3(BJ)": 1.72}, "band_edges_from_the_vacuum_eV": {"r²SCAN+rVV10": {"highest_filled": -6.05, "lowest_empty": -4.76}, "HSE06-D3(BJ)": {"highest_filled": -6.37, "lowest_empty": -4.65}}, "dipole_e_Å": -1.16, "positions_Å": "N11 8.51 7.69 23.79; Si12 10.27 7.69 24.22; Si23 7.92 6.07 23.22; Si27 7.92 9.30 23.22"}, {"state": "Cl₂ in the gas", "formula": "Cl₂", "bonded_neighbours_Å": {"Cl1": "Cl2 1.99"}, "loewdin_charges_e": {"Cl1": 0.05, "mean of all atoms": 0.05}, "homo_lumo_gap_eV": {"r²SCAN+rVV10": 3.47, "HSE06-D3(BJ)": 4.75}}]}, "notes_on_the_results": {"doubts": ["As DFT relaxed the state “N in the top atomic layer”, Si27–Cl271 formed.", "The slab is bonded otherwise in the state “N in the top atomic layer” than in “N in the ninth atomic layer” (Si27–Cl271 and Si123–Si139 formed, and N11–Cl271 parted), so the energy between them includes that rebuilding.", "The slab is bonded otherwise in the state “N in the second atomic layer” than in “N in the ninth atomic layer” (Si123–Si139 formed, and N23–Si38 parted), so the energy between them includes that rebuilding.", "The slab is bonded otherwise in the state “N in the third atomic layer (between the dimer rows)” than in “N in the ninth atomic layer” (Si123–Si139 formed, and Si23–N38 parted), so the energy between them includes that rebuilding.", "The slab is bonded otherwise in the state “N in the third atomic layer (under a dimer row)” than in “N in the ninth atomic layer” (Si123–Si139 formed), so the energy between them includes that rebuilding.", "The slab is bonded otherwise in the state “N in the fourth atomic layer (between the dimer rows)” than in “N in the ninth atomic layer” (Si123–Si139 formed, and Si38–N58 parted), so the energy between them includes that rebuilding.", "The slab is bonded otherwise in the state “N in the fourth atomic layer (under a dimer row)” than in “N in the ninth atomic layer” (Si123–Si139 formed, and Si43–N59 parted), so the energy between them includes that rebuilding.", "The slab is bonded otherwise in the state “N in the sixth atomic layer” than in “N in the ninth atomic layer” (Si123–Si139 formed, and Si75–N87 parted), so the energy between them includes that rebuilding.", "In the state “N in the top atomic layer”, N11–Cl271 has opened to 2.98 Å, so the dopant doesn't have all of that site's bonds.", "In the state “N in the second atomic layer”, N23–Si38 has opened to 3.13 Å, so the dopant doesn't have all of that site's bonds."]}, "run_times": ["a run of our DFT code that needed more memory, 16 runs (272 atoms): 466 to 3,419 s each on 16 vCPUs (AMD EPYC, Intel Xeon).", "r²SCAN+rVV10 relaxation in our DFT code, with the learned potential PET-MAD choosing the steps, 16 runs (272 atoms): 411 to 2,313 s each on 32 vCPUs (AMD EPYC, Intel Xeon).", "r²SCAN+rVV10 single point in our DFT code, with a search for lower electronic states, 17 runs (271 to 272 atoms): 365 to 1,015 s each on 16 vCPUs (AMD EPYC, Intel Xeon).", "r²SCAN+rVV10 relaxation in our DFT code, with the learned potential PET-MAD choosing the steps (271 atoms): 336 s on 16 vCPUs (AMD EPYC).", "r²SCAN+rVV10 relaxation of a molecule in our DFT code, with the learned potential PET-MAD choosing the steps (2 atoms): 25 s on 8 vCPUs (AMD EPYC).", "r²SCAN+rVV10 single point of a molecule in our DFT code, with a search for lower electronic states (2 atoms): 19 s on 8 vCPUs (AMD EPYC).", "rev-vdW-DF2 single point in our DFT code, with a search for lower electronic states, 9 runs (271 to 272 atoms): 255 to 732 s each on 16 vCPUs (AMD EPYC, Intel Xeon).", "RPBE single point in our DFT code, with a search for lower electronic states, 9 runs (271 to 272 atoms): 173 to 818 s each on 16 vCPUs (AMD EPYC, Intel Xeon).", "HSE06-D3(BJ) single point in our DFT code, with a search for lower electronic states, 9 runs (271 to 272 atoms): 37 to 41 s each on one H100.", "ωB97M-V single point in our DFT code, with a search for lower electronic states (271 atoms): 146 s on one H100.", "rev-vdW-DF2 single point of a molecule in our DFT code, with a search for lower electronic states (2 atoms): 15 s on 8 vCPUs (Intel Xeon).", "RPBE single point of a molecule in our DFT code, with a search for lower electronic states (2 atoms): 8 s on 8 vCPUs (Intel Xeon).", "HSE06-D3(BJ) single point of a molecule in our DFT code, with a search for lower electronic states (2 atoms): 13 s on 8 vCPUs (Intel Xeon).", "ωB97M-V single point of a molecule in our DFT code, with a search for lower electronic states (2 atoms): 32 s on 8 vCPUs (Intel Xeon)."]}